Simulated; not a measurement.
{"formula": "CeYC2Cl2", "space_group": "Cm", "property": "magnetic ground state among collinear orders", "method": {"name": "r²SCAN+rVV10", "program": "dft", "known_error": "On compounds of Ce, Yb and the actinides in our tests, it told rightly whether a magnet has a net moment or is an antiferromagnet in 29 of 41, and gave moments to 30 of 43 that have no magnetic order. Its competing phases and elements may have used any of our builds. Put on one zero, their energies agreed within 0.13 meV per atom in nine of ten, but about one magnetic run in fifty ended in another state."}, "notes": ["The moments are spins alone, and a site's is that within a sphere whose radius is about 0.4 of its atom's shortest bond.", "The polarisation is averaged over about 0.1 eV.", "r²SCAN leaves the 4f electron of trivalent Ce at the Fermi level, which can make an insulator a metal. A partly filled 4f shell has several states in r²SCAN, and a calculation can end in one that is up to 0.1 eV per atom above the lowest.", "Without a U, r²SCAN+rVV10 can turn an insulating oxide or halide with moments into a metal.", "r²SCAN+rVV10 can give a metal moments that are too large, or that the real one lacks, and can choose the wrong order.", "The moment on Ce is the spin alone, without the orbital moment, which opposes the spin and is usually larger."], "caution": "Some of these results are doubtful; see the notes after them.", "values": {"magnetic_order": "ferromagnetic", "kind_of_order_is_decided_in_this_method": false, "net_moment_μB_per_formula_unit": 0.9, "magnetisation_T": 0.084, "site_moments_μB": {"Ce": 0.77}, "spin_polarisation_at_fermi_level_percent": 21, "list_of_orders": [{"order": "spins opposed in none of the Ce–Ce pairs at 3.79 Å, none at 3.97 Å and half at 9.42 Å", "energy_meV_per_magnetic_atom": -0.1}, {"order": "spins opposed in none of the Ce–Ce pairs at 3.79 Å, none at 3.97 Å and all at 9.42 Å", "energy_meV_per_magnetic_atom": 0.0}, {"order": "parallel spins", "energy_meV_per_magnetic_atom": 0}, {"order": "spins opposed in all of the Ce–Ce pairs at 3.79 Å, half at 3.97 Å and none at 9.42 Å", "energy_meV_per_magnetic_atom": 6.4}]}, "structure": {"cell": {"a": 7.007, "b": 3.792, "c": 9.396, "beta": 94.91}, "sites": [["Ce", "2a", 0, 0, 0], ["Y", "2a", 0.2896, 0, 0.3225], ["C", "2a", 0.5736, 0, 0.21], ["C", "2a", 0.7197, 0, 0.1283], ["Cl", "2a", 0.3134, 0, 0.8097], ["Cl", "2a", 0.964, 0, 0.5001]], "relaxed_in": "r²SCAN+rVV10", "starting_structure": "a calculated one from the Open Quantum Materials Database"}, "ground_state": {"method": "r²SCAN+rVV10", "program": "dft", "energy_above_hull_meV_per_atom": 26}, "notes_on_the_results": {"notes": ["By their coarse meshes of k-points, the list's energies can be several meV off.", "The crystal's relaxation moved far from the starting structure.", "The magnetic order is undecided, since the lowest states are too close to rank with confidence. One of them has opposed spins and no net moment, and the values are for another.", "This is the lowest state found from 13 collinear starts. The list's distances and energies, per Ce, are from rougher runs with fewer k-points, on the structure relaxed from parallel spins. With the two compared states relaxed and with the full k-points, the best other state lies within 0.1 meV per Ce of it. The list leaves out further states, from +13.1 up."]}}